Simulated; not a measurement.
{"formula": "Na3CeY3Se8", "space_group": "R-3m", "property": "band gap", "method": {"name": "HSE06, without phonons or spin–orbit coupling, but for the values that name the coupling", "program": "dft", "known_error": "In our three tests on gaps that end in an empty f level, HSE06 without spin–orbit coupling lay 0 to 1.1 eV above the measured optical gap."}, "notes": ["The change that spin–orbit coupling makes to the gap is from HSE06 made self-consistent with it.", "Coordinates of k are in the reciprocal axes of the conventional cell.", "The remaining notes are on the crystal's structure and ground state.", "r²SCAN leaves the 4f electron of trivalent Ce at the Fermi level, which can make an insulator a metal. A partly filled 4f shell has several states in r²SCAN, and a calculation can end in one that is up to 0.1 eV per atom above the lowest."], "caution": "The crystal's structure or ground state is in some doubt; see the notes after the results.", "values": {"band_gap_eV": 2.04, "gap_type": "indirect", "valence_top_at": "Γ", "conduction_bottom_at": "zone-boundary point k = (0, 0, 1.5)", "least_direct_gap_eV": 2.13, "least_direct_gap_at": "zone-boundary point k = (0, 0, 1.5)", "band_gap_with_spin_orbit_eV": 1.85, "conduction_bottom_with_spin_orbit_at": "zone-boundary point k = (0, 0.5, 1)", "least_direct_gap_with_spin_orbit_eV": 1.95}, "structure": {"cell": {"a": 8.256, "c": 20.515}, "sites": [["Na", "9d", 0.5, 0, 0.5], ["Ce", "3a", 0, 0, 0], ["Y", "9e", 0.5, 0, 0], ["Se", "6c", 0, 0, 0.2554], ["Se", "18h", 0.1666, 0.8334, 0.0769]], "relaxed_in": "r²SCAN+rVV10", "starting_structure": "a calculated one from the Alexandria database"}, "ground_state": {"method": "r²SCAN+rVV10", "program": "dft", "energy_above_hull_meV_per_atom": 43, "band_gap_eV": 1.17, "magnetic_order": "none"}, "notes_on_the_results": {"notes": ["The remaining notes are on the crystal's structure and ground state.", "Its Ce comes out tetravalent, with no moment, which is doubtful in a compound without N, O, F or Cl: in our tests Ce was trivalent in all 30 such compounds that had a gap and a measured structure, though most of their formulas ask for that. So the real crystal, if it exists, may have moments on Ce, and then a narrower gap or none, whatever the method's usual error."]}, "run_times": {"this_property": ["HSE06 single point with band energies, 2 runs (15 atoms, bands at 4 k-points): 95 s (16 k-points) and 4.8 min (50 k-points) on 16 vCPUs (Intel Xeon).", "r²SCAN+SOC single point with band energies (15 atoms, 16 k-points, with a search for the band edges over many further k-points): 13 s on 16 vCPUs (AMD EPYC).", "HSE06+SOC single point with band energies (15 atoms, 16 k-points, bands at 1 k-point): 5.2 min on 32 vCPUs (Intel Xeon).", "r²SCAN single point, 2 runs (15 atoms): 22 s (3×3×3 k-mesh) and 30 s (98 k-points) on 4 vCPUs (Intel Xeon).", "r²SCAN single point with band energies (15 atoms, 3×3×3 k-mesh, bands at 36 k-points): 16 s on 16 vCPUs (Intel Xeon).", "r²SCAN single point with band energies (15 atoms, 3×3×3 k-mesh, bands at 23 k-points): 16 s on 4 vCPUs (Intel Xeon).", "Together these used 4.7 vCPU-hours."]}}